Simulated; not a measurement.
{"series": "Capture at the levels of Hf_Si–Hf_Si in β-Si₃N₄", "what_changes": "the charge", "about": "These values are gathered from the members' own records, and the series may have further members that aren't given here. A pair of members is compared in the methods that have both. The methods disagree on it if two put it in opposite orders, each by more than any stated margin, and it's otherwise too close to tell if one is within that margin. Signs are counted likewise. A percentage is null where the mean size is within the margin. Agreement between methods doesn't show that they're right.", "quantities": [{"quantity": "the level above the valence band, in eV", "methods_and_checks": ["DFT, in supercells of 120 to 224 sites, with the screened hybrid HSE06, r²SCAN with 1/ε∞ of exact exchange (DD-r²SCAN), the middle-range hybrid HISS and plain r²SCAN. Each has its own band edges and its own curves, along the line between the two charges' minima. A small v is a vacancy. HSE06's levels passed their lab check, missing 55 measured ones, mostly in Si, Ge and GaN, by 0.13 eV on average (10% of the gap), while HISS's and r²SCAN's failed it. HSE06's differences within a host missed by 0.14 eV, nearly their own mean size, its only three in oxides were about 0.4 eV too shallow, and no gate oxide or silicon nitride was checked."], "members": [{"member": "(0/-1)", "HSE06": 4.13, "DD-r²SCAN": 4.66, "HISS": 4.66, "r²SCAN": 3.51}, {"member": "(-1/-2)", "note": "Its own record has further notes.", "HSE06": 4.8, "r²SCAN": 4.24}, {"member": "(-2/-3)", "note": "Its own record has further notes.", "HSE06": 5.58, "r²SCAN": 4.9}], "agreement": {"margin": 0.03, "all methods": {"on_each_member's_sign": {"disagree": 0}, "on_each_pair's_order": {"disagree": 0}}, "r²SCAN against HSE06": {"on_each_member's_sign": {"disagree": 0}, "on_each_pair's_order": {"disagree": 0}, "mean_difference": -0.62, "mean_absolute_difference_as_percent_of_the_mean_size": 12.8, "mean_absolute_difference_in_changes_between_members_as_percent_of_their_mean_size": 8.3}}}, {"quantity": "the mean of the two charges' relaxation energies, in eV", "methods_and_checks": ["DFT, in supercells of 120 to 224 sites, with the screened hybrid HSE06, r²SCAN with 1/ε∞ of exact exchange (DD-r²SCAN), the middle-range hybrid HISS and plain r²SCAN. Each has its own band edges and its own curves, along the line between the two charges' minima. A small v is a vacancy. These missed their lab check: 20 in HSE06, mostly in GaN, were too large by 0.17 eV on average (53% of their mean), as an offset and not a factor, though changes within a host were good to 28%."], "members": [{"member": "(0/-1)", "HSE06": 0.95, "DD-r²SCAN": 1.03, "HISS": 1.04, "r²SCAN": 0.94}, {"member": "(-1/-2)", "note": "Its own record has further notes.", "HSE06": 1.47, "r²SCAN": 1.39}, {"member": "(-2/-3)", "note": "Its own record has further notes.", "HSE06": 0.7, "r²SCAN": 0.69}], "agreement": {"margin": 0.03, "all methods": {"on_each_member's_sign": {"disagree": 0}, "on_each_pair's_order": {"disagree": 0}}, "r²SCAN against HSE06": {"on_each_member's_sign": {"disagree": 0}, "on_each_pair's_order": {"disagree": 0}, "mean_difference": -0.0333, "mean_absolute_difference_as_percent_of_the_mean_size": 3.2, "mean_absolute_difference_in_changes_between_members_as_percent_of_their_mean_size": 9.1}}}, {"quantity": "the classical barrier to capturing an electron, in eV, where the level is in the gap and the curves give one under 2.5", "methods_and_checks": ["DFT, in supercells of 120 to 224 sites, with the screened hybrid HSE06, r²SCAN with 1/ε∞ of exact exchange (DD-r²SCAN), the middle-range hybrid HISS and plain r²SCAN. Each has its own band edges and its own curves, along the line between the two charges' minima. A small v is a vacancy. These missed their lab check: half of 16 in HSE06 were 0.12 to 2.3 eV where the measured activation energy is under 0.09, so a high one doesn't show that the real capture is slow."], "members": [{"member": "(0/-1)", "note": "HSE06's, DD-r²SCAN's, HISS's and r²SCAN's rest on an extended curve."}, {"member": "(-1/-2)", "note": "Its own record has further notes.", "HSE06": 0.0, "r²SCAN": 0.01}, {"member": "(-2/-3)", "note": "Its own record has further notes."}]}, {"quantity": "the classical barrier to capturing a hole, in eV, where the level is in the gap and the curves give one under 2.5", "methods_and_checks": ["DFT, in supercells of 120 to 224 sites, with the screened hybrid HSE06, r²SCAN with 1/ε∞ of exact exchange (DD-r²SCAN), the middle-range hybrid HISS and plain r²SCAN. Each has its own band edges and its own curves, along the line between the two charges' minima. A small v is a vacancy. These missed their lab check: half of 16 in HSE06 were 0.12 to 2.3 eV where the measured activation energy is under 0.09, so a high one doesn't show that the real capture is slow."], "members": [{"member": "(0/-1)", "note": "HSE06's is over 2.5."}, {"member": "(-1/-2)", "note": "Its own record has further notes. HSE06's is over 2.5."}, {"member": "(-2/-3)", "note": "Its own record has further notes. HSE06's is over 2.5."}]}]}